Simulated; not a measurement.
{"formula": "CsHoZnTe3", "space_group": "Cmcm", "property": "the band gap in LAK, TASK, mTASK or HLE17, semilocal stand-ins for a hybrid", "method": {"name": "a meta-GGA made for gaps, starting from the crystal as relaxed in r²SCAN+rVV10", "program": "VASP 6.6.1", "settings": {"functional": "LAK"}, "run_in": "LAK", "in_general": "Each meta-GGA is self-consistent on the ground state's structure and magnetic order, without spin–orbit coupling. Against measured gaps, our mean signed errors for s–p semiconductors and for insulators over 4.5 eV were: TASK +0.1 and −0.5 eV, mTASK +0.4 and +0.5, LAK −0.2 and −2.4, HLE17 −0.3 and −1.7, and r²SCAN −0.6 and −2.5. All were low for oxides with empty d shells, and TASK averaged −0.7 in oxides and fluorides. VASP gives the levels, and our own scripts find the band edges. Any check in GPAW calls Libxc through a wrapper of our own for LAK and HLE17, and makes some of its PAW files afresh.", "caveats": ["Our PAW files hold the 4f electrons of Ho in the core, as those of a trivalent ion, so its 4f moments and levels are left out unless a method treats that shell by name."]}, "values": {"band_gap_in_LAK_in_eV": 1.81, "excess_of_the_least_direct_gap_over_the_band_gap_in_LAK_in_eV": 0.02}, "structure": {"cell": {"a": 4.364, "b": 16.744, "c": 11.568}, "sites": [["Cs", "4c", 0, 0.2554, 0.25], ["Ho", "4a", 0, 0, 0], ["Zn", "4c", 0, 0.5402, 0.25], ["Te", "4c", 0, 0.9419, 0.25], ["Te", "8f", 0, 0.3775, 0.5562]], "relaxed_in": "r²SCAN+rVV10", "starting_structure": "a measured one from the Crystallography Open Database"}, "notes_on_the_results": {"notes": ["Band gap in LAK, by VASP, on the structure that r²SCAN+rVV10 gave: 1.81 eV, indirect, from Γ to the zone-boundary point k = (0, 1, 0). The least direct gap is 1.83 eV, at Γ. Here k is in the reciprocal axes of the conventional cell.", "Band gap in r²SCAN+rVV10 itself, by our DFT code in the ground state: 1.70 eV, direct, at Γ."]}, "run_times": {"this_calculation": ["VASP, LAK ground state and band-edge search (12 atoms, 24 k-points): 3.1 min on 16 vCPUs (AMD EPYC)."]}}